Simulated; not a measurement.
{"formula": "Y2AgAuSe4", "space_group": "P-6m2", "property": "orbital make-up of the electronic states", "method": {"name": "r²SCAN+rVV10, with Löwdin's projections of the states", "program": "our DFT code", "known_error": "In our tests on 61 crystals, our DFT code and VASP agreed within 0.05 eV on a centre and 1 point on a share nine times in ten, but another choice of orbitals often changes a share by 10 to 60% of itself, and typically moves a centre by 0.1 eV, or by 0.3 for an early metal's d and 0.7 for a metal's p."}, "notes": ["Our DFT code projects the states on free atoms' orbitals, made orthogonal by Löwdin's method, and our own script averages over energy, so counts and shares are approximate.", "A shell's centre is the mean energy of the middle 80% of its filled states, over all its element's atoms, and its marks are the means around their 10% and 90% points. Its count includes its share of the bonds, so a formally empty shell has one too.", "Energies are from the valence-band top, and states are counted down to −12 eV, or −17 for Y 4d and Se 4p. A shell may have gaps between its marks, so its centre is a mean and needn't be a level. Weight in a distant band can pull a mark far out, and the centre too.", "The shares of the highest filled and the lowest empty state are means over any states that are degenerate with them. Those within 0.3 eV can differ, since a flatter band nearby can outweigh that state.", "The rest of the states lies in shells that aren't named, such as most elements' outer s, or in no orbital, as between the atoms. At the lowest empty state it is so large that the named shells are a poor description. Most metals' empty p shells aren't projected on, so their neighbours' counts and shares take in part of that weight.", "The d shell of Y is wide enough to take in part of the neighbours' states, so its weight in the filled states can be too high.", "These states are calculated without spin–orbit coupling, which would split Au 5d and Se 4p.", "The remaining notes are on the crystal's structure and ground state.", "r²SCAN+rVV10 puts Cu's and Ag's filled d levels too high, so such a compound's gap is typically 0.6 to 1.1 eV too narrow, and can close.", "With spin–orbit coupling a gap in r²SCAN+rVV10 is usually too narrow, so it needn't be nearer the real one than the gap without."], "values": {"filled_shells": {"Ag 4d": {"electrons_per_atom": 9.8, "centre_eV": -3.37, "lower_mark_eV": -4.4, "upper_mark_eV": -2.1}, "Y 4d": {"electrons_per_atom": 1.7, "centre_eV": null, "lower_mark_eV": null, "upper_mark_eV": -1.2}, "Au 5d": {"electrons_per_atom": 9.6, "centre_eV": -2.4, "lower_mark_eV": -4.1, "upper_mark_eV": -1.1}, "Se 4p": {"electrons_per_atom": 4.8, "centre_eV": -2.3, "lower_mark_eV": -4.4, "upper_mark_eV": -0.9}}, "shares_within_0.3_eV_of_the_valence_band_top_percent": {"Se 4p": 79, "Au 5d": 12, "Y 4d": 4, "Ag 4d": 2, "the rest": 2}, "shares_within_0.3_eV_of_the_conduction_band_bottom_percent": {"Y 4d": 62, "Se 4p": 6, "Au 5d": 1, "Ag 4d": 1, "the rest": 32}, "shares_of_the_highest_filled_state_percent": {"Se 4p": 84, "Au 5d": 11, "Ag 4d": 3, "the rest": 1}, "shares_of_the_lowest_empty_state_percent": {"Y 4d": 34, "Se 4p": 3, "Au 5d": 3, "Ag 4d": 2, "the rest": 58}}, "structure": {"cell": {"a": 4.192, "c": 15.698}, "sites": [["Ag", "1a", 0, 0, 0], ["Y", "2h", "1/3", "2/3", 0.2522], ["Au", "1f", "2/3", "1/3", 0.5], ["Se", "2g", 0, 0, 0.1561], ["Se", "2i", "2/3", "1/3", 0.3474]], "relaxed_in": "r²SCAN+rVV10", "starting_structure": "a calculated one from the Open Quantum Materials Database"}, "ground_state": {"method": "r²SCAN+rVV10", "program": "our DFT code", "energy_above_hull_meV_per_atom": 136, "magnetic_order": "none"}, "notes_on_the_results": {"notes": ["Part of Y 4d lies far down, among the s bands, which pull its lower mark down to −11.2 eV, and can pull its centre too, which comes out at −3.23 eV, so neither is given as a value."]}, "run_times": {"this_property": ["Our DFT code, r²SCAN+rVV10 single point with density of states (8 atoms, 147 k-points, 900-point k-mesh for the density of states): 21 s on 16 vCPUs (AMD EPYC)."]}}